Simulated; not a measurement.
{"formula": "La3NTe3", "space_group": "C2/m", "property": "large polarons", "method": {"name": "r²SCAN+rVV10, by Fröhlich's model and Feynman's solution of it, from the band masses, the Born charges and the vibrations at Γ, with the response to a field in r²SCAN", "program": "dft", "known_error": "In our tests on six simple semiconductors and halides, the electrons' coupling lay within 20% of the value that follows from measurements in five (listed by Devreese, arXiv:cond-mat/0004497) and was half of it in CuCl (whose measured phonon we took from memory), and holes, edges of d or f bands and compounds of Pb, Bi or Po weren't tested."}, "notes": ["Spin–orbit coupling is left out. Where an edge is made of the levels of Te, other than s levels, it can change that carrier's mass severalfold, and the other values change with the mass.", "Masses are in electron masses, at the polar phonons' energy from each band edge, and α is the Fröhlich coupling. The model leaves out short-range forces, which can trap a carrier whatever its α.", "Here k is in the reciprocal vectors of the cell that is given.", "The remaining notes are on the crystal's structure and ground state.", "The gap in r²SCAN+rVV10 is typically 20 to 30% too narrow, by our tests."], "caution": "Some of these results are doubtful; see the notes after them.", "values": {"electron_frohlich_coupling": 1.57, "electron_polaron_binding_meV": 37, "electron_polaron_mass_m_e": 0.75, "hole_frohlich_coupling": 1.93, "hole_polaron_binding_meV": 47, "hole_polaron_mass_m_e": 1.2, "mean_longitudinal_polar_phonon_meV": 23}, "structure": {"cell": {"a": 8.797, "b": 13.007, "c": 7.905, "beta": 102.78}, "sites": [["La", "4i", 0.1031, 0, 0.3371], ["La", "8j", 0.2049, 0.3555, 0.2197], ["N", "4i", 0.1691, 0, 0.6508], ["Te", "4g", 0, 0.1633, 0], ["Te", "4h", 0, 0.2525, 0.5], ["Te", "4i", 0.3895, 0, 0.1541]], "relaxed_in": "r²SCAN+rVV10", "starting_structure": "a calculated one from the Alexandria database"}, "ground_state": {"method": "r²SCAN+rVV10", "program": "dft", "energy_above_hull_meV_per_atom": 32, "magnetic_order": "none"}, "notes_on_the_results": {"notes": ["ε∞ is 8.14 and ε₀ is 23.1, and 1/ε∞ − 1/ε₀, as a mean over directions, is 0.0792. The longitudinal polar modes that screen most lie between 8 and 60 meV. One mean stands for them only roughly.", "Electrons, at a point near k = (0, 0.83, 0): the conductivity mass is 0.56, and α uses ⟨√m⟩² = 0.58. Summed over the polar modes, α is 1.57, and with a mean phonon of 23 meV the length √(ħ/2mω) is 16.8 Å. The polaron is bound by 37.4 meV, and its mass is 0.75. Another valley at a point near k = (0.52, 0, 0.19), 0.13 eV further from the gap, is left out.", "Holes, at the zone-boundary point k = (0, 0, 0.5): the conductivity mass is 0.81, and α uses ⟨√m⟩² = 0.88. Summed over the polar modes, α is 1.93, and with a mean phonon of 23 meV the length √(ħ/2mω) is 13.6 Å. The polaron is bound by 46.5 meV, and its mass is 1.2. By direction and band, the masses run from about 0.46 to 1.5 or more, so one mass stands for them only roughly.", "With so narrow a calculated gap, ε∞ and a light band's mass can be far off, and the polarons' values with them."]}, "run_times": {"this_property": ["r²SCAN+rVV10 finite-difference Γ-point phonons with their ground state (14 atoms, 36 k-points): 1.9 min on 16 vCPUs (AMD EPYC).", "r²SCAN DFPT permittivity and Born charges with their ground state (14 atoms, 36 k-points, further k-points of its own for the field's response): 47 s on 16 vCPUs (AMD EPYC).", "r²SCAN+rVV10 single point with band energies, 3 runs (14 atoms, 3×3×3 k-mesh): from 6 s (bands at 15 k-points) to 40 s (bands at 105 k-points) on 16 vCPUs, summing to 83 s.", "r²SCAN+rVV10 single point with band energies, 4 runs (14 atoms, 3×3×3 k-mesh, bands at 10 k-points): 10 to 18 s each on 4 vCPUs (AMD EPYC), summing to 61 s.", "Together these used 70 vCPU-minutes."]}}